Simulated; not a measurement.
{"material": "amorphous Ga₀.₆Zr₀.₄O₁.₇ on GaN", "family": "amorphous insulators on GaN and silicon carbide", "design": {"channel": "GaN", "host": "Ga", "guest": "Zr", "share": 0.4, "nitrogen": 0}, "what": "one cell of amorphous Ga₀.₆Zr₀.₄O₁.₇", "formula": "Ga24Zr16O68", "method": "Quenched from the melt with the learned potential PET-MAD, which also gave the vibrations, and relaxed with its cell in r²SCAN (our DFT code). The gap with vibrations is from one snapshot, so its difference from the gap at rest is noisy. A gap is at Γ. It passes over one filled level for every 20 anions, and up to as many empty ones that are spread over fewer than ten atoms. The optical permittivity is from r²SCAN in VASP.", "check_against_measurements": {"summary": "Barriers for holes were compared with 18 photoemission values from three groups, mostly of simple oxides on GaN. A change of insulator within one group's values was 0.63 eV off, against 1.03 eV for predicting no change, but among the metal oxides alone it was hardly better than predicting no change. Barriers for electrons failed the same check (1.6 eV off, no better than no change), and oxynitrides, the interface's own dipole and the other properties are unchecked.", "properties": {"barrier for holes": {"bar": "missed, with an error in a change of 0.63 eV, where 0.5 was allowed and predicting no change gives 1.03", "least_change_taken_as_resolved": "0.65 eV"}}, "failed": {"barrier for electrons": "an error in a change of 1.63 eV, against a bar of 0.50 and 1.60 for predicting no change"}}, "known_limit": "Against 12 measured cases on GaN and SiC, ten of this method's conduction edges were within about 0.8 eV, as often high as low. MgO's was about 3 eV too low, and that of an oxide of Al and Ti 1.5 eV too high. So a change in the barrier for electrons between insulators was no better than predicting none.", "caveats": ["By our own rule, a cell is partly crystallised if its cations' strongest Bragg peak is over half a perfect crystal's. Glassy ones have 0.15 to 0.4 of it, and some lie between.", "The hybrid's gaps of these glasses can miss those of real films by about 2 eV either way. Silica's is 9.9 eV against a measured 8.9 (Afanas'ev and Stesmans, 2000), and MgO's barriers on GaN are 2.3 eV for holes and 0.1 for electrons, against a measured 1.2 and 2.8 (Supardan and colleagues, 2019)."], "quench_ps": 14.7, "partly_crystallised": false, "density_g_cm3": 5.177, "optical_permittivity_zz": 3.866, "gap_ev": {"r2scan": 3.473, "hse06": 4.596, "dielectric_dependent_pbe0": 5.426, "dielectric_dependent_pbe0_with_vibrations": 5.172}, "cations": {"Ga": {"anions_around": 4.5, "median_bond_angstrom": 1.884}, "Zr": {"anions_around": 6.312, "median_bond_angstrom": 2.118}}, "largest_force_left_ev_angstrom": 0.041, "structure_from_learned_potential": {"lattice_angstrom": [[11.055, 0.0, 0.0], [0.0, 11.055, 0.0], [0.0, 0.0, 11.055]], "sites_fractional": [["O", 0.4177, 0.1366, 0.7638], ["O", 0.9254, 0.6505, 0.3016], ["O", 0.1603, 0.9198, 0.9417], ["O", 0.8239, 0.1491, 0.2553], ["O", 0.9197, 0.0264, 0.6705], ["O", 0.2808, 0.417, 0.9895], ["Zr", 0.0812, 0.0002, 0.5839], ["Zr", 0.2753, 0.6778, 0.232], ["Ga", 0.8945, 0.6054, 0.8999], ["O", 0.3491, 0.8025, 0.6201], ["Ga", 0.4039, 0.3963, 0.5789], ["O", 0.6375, 0.7706, 0.9565], ["O", 0.7509, 0.5975, 0.5181], ["Zr", 0.0603, 0.0683, 0.0062], ["Zr", 0.2881, 0.3641, 0.1706], ["O", 0.1417, 0.3779, 0.777], ["Ga", 0.6037, 0.2413, 0.1525], ["Zr", 0.5769, 0.2536, 0.7114], ["O", 0.9173, 0.3914, 0.6526], ["O", 0.0045, 0.018, 0.1733], ["Ga", 0.8247, 0.0181, 0.1387], ["Ga", 0.668, 0.7401, 0.7815], ["Ga", 0.099, 0.7943, 0.8506], ["O", 0.154, 0.8688, 0.4589], ["O", 0.6266, 0.3759, 0.2675], ["O", 0.2408, 0.0409, 0.6629], ["Ga", 0.937, 0.7611, 0.6374], ["O", 0.7896, 0.1734, 0.5449], ["O", 0.9815, 0.6083, 0.6635], ["O", 0.4777, 0.5082, 0.4794], ["Ga", 0.4877, 0.4352, 0.3287], ["O", 0.7663, 0.5919, 0.7941], ["O", 0.1534, 0.6322, 0.3877], ["O", 0.0285, 0.2545, 0.055], ["Zr", 0.2479, 0.2161, 0.7296], ["O", 0.4359, 0.6069, 0.9126], ["Ga", 0.142, 0.2735, 0.445], ["O", 0.9193, 0.8043, 0.4743], ["O", 0.8904, 0.412, 0.2316], ["Ga", 0.9057, 0.2212, 0.6604], ["O", 0.2257, 0.1317, 0.4125], ["O", 0.5931, 0.9011, 0.7279], ["O", 0.6964, 0.1204, 0.764], ["Zr", 0.73, 0.4927, 0.1582], ["Ga", 0.2513, 0.7292, 0.5059], ["Ga", 0.1623, 0.5339, 0.9735], ["Ga", 0.0379, 0.7623, 0.3625], ["O", 0.7921, 0.8155, 0.691], ["O", 0.8729, 0.0638, 0.9829], ["O", 0.006, 0.4834, 0.9383], ["Zr", 0.7403, 0.9878, 0.6381], ["O", 0.1406, 0.8165, 0.2332], ["Ga", 0.5436, 0.9944, 0.1633], ["Zr", 0.4761, 0.4196, 0.9416], ["O", 0.2481, 0.5919, 0.6164], ["O", 0.542, 0.6517, 0.6998], ["O", 0.045, 0.4155, 0.4586], ["O", 0.3831, 0.8304, 0.8397], ["O", 0.6008, 0.4955, 0.0402], ["O", 0.3776, 0.3085, 0.3302], ["O", 0.3802, 0.5183, 0.2262], ["O", 0.7477, 0.9586, 0.4475], ["Ga", 0.0263, 0.3176, 0.891], ["Ga", 0.7358, 0.7439, 0.092], ["O", 0.8869, 0.2479, 0.8307], ["O", 0.805, 0.8606, 0.1882], ["O", 0.1556, 0.5445, 0.15], ["O", 0.2225, 0.0609, 0.1223], ["O", 0.3546, 0.9723, 0.3094], ["Zr", 0.0912, 0.4725, 0.63], ["O", 0.2473, 0.3423, 0.5667], ["Ga", 0.4686, 0.7692, 0.9752], ["Zr", 0.1566, 0.9971, 0.2915], ["O", 0.5342, 0.1314, 0.2643], ["O", 0.827, 0.6113, 0.0519], ["Zr", 0.7516, 0.7767, 0.3689], ["O", 0.6635, 0.0848, 0.079], ["O", 0.0719, 0.1999, 0.6023], ["O", 0.414, 0.3837, 0.7486], ["O", 0.6562, 0.3986, 0.6537], ["Zr", 0.4136, 0.1334, 0.402], ["O", 0.3665, 0.7337, 0.3789], ["O", 0.477, 0.2456, 0.5444], ["Ga", 0.8459, 0.0917, 0.4103], ["O", 0.9496, 0.7588, 0.8984], ["Zr", 0.3579, 0.6657, 0.7539], ["O", 0.1403, 0.1717, 0.869], ["O", 0.6825, 0.6535, 0.2356], ["O", 0.452, 0.2996, 0.0902], ["O", 0.1411, 0.328, 0.2753], ["O", 0.5955, 0.766, 0.4665], ["Ga", 0.4735, 0.8669, 0.3939], ["Ga", 0.7511, 0.1842, 0.9228], ["Zr", 0.0333, 0.5013, 0.2972], ["Ga", 0.8981, 0.2654, 0.1569], ["O", 0.3343, 0.764, 0.0852], ["Ga", 0.5895, 0.619, 0.5435], ["O", 0.5839, 0.8726, 0.2656], ["O", 0.1953, 0.6554, 0.8654], ["O", 0.4569, 0.9472, 0.0301], ["O", 0.477, 0.9942, 0.5186], ["O", 0.6019, 0.2907, 0.8906], ["Zr", 0.4205, 0.9574, 0.6992], ["Ga", 0.7911, 0.498, 0.6508], ["O", 0.0089, 0.0507, 0.4127], ["Ga", 0.2933, 0.9291, 0.0457], ["O", 0.7563, 0.2973, 0.0683], ["O", 0.0795, 0.8383, 0.6891]]}, "structure_after_r2scan": {"lattice_angstrom": [[11.108, 0.18, -0.093], [0.18, 11.046, -0.002], [-0.093, -0.002, 11.036]], "sites_fractional": [["O", 0.4112, 0.1392, 0.7554], ["O", 0.9278, 0.6525, 0.2987], ["O", 0.1596, 0.9167, 0.9409], ["O", 0.8204, 0.151, 0.2545], ["O", 0.917, 0.03, 0.6686], ["O", 0.285, 0.4161, 0.987], ["Zr", 0.0769, 0.9956, 0.5837], ["Zr", 0.2766, 0.677, 0.2298], ["Ga", 0.8974, 0.6056, 0.9061], ["O", 0.3459, 0.7953, 0.6228], ["Ga", 0.3854, 0.4171, 0.5817], ["O", 0.6401, 0.7711, 0.9569], ["O", 0.7529, 0.5983, 0.5197], ["Zr", 0.0533, 0.0643, 0.0033], ["Zr", 0.2913, 0.3671, 0.1696], ["O", 0.1418, 0.3729, 0.7776], ["Ga", 0.6076, 0.2369, 0.1587], ["Zr", 0.5724, 0.2645, 0.7051], ["O", 0.9217, 0.3928, 0.6476], ["O", 0.9994, 0.0175, 0.1708], ["Ga", 0.8192, 0.019, 0.1363], ["Ga", 0.6709, 0.7454, 0.7815], ["Ga", 0.1004, 0.7905, 0.851], ["O", 0.1528, 0.8637, 0.4605], ["O", 0.6297, 0.3736, 0.2715], ["O", 0.2355, 0.0306, 0.6649], ["Ga", 0.9359, 0.7611, 0.6353], ["O", 0.787, 0.178, 0.5408], ["O", 0.9962, 0.6124, 0.6637], ["O", 0.4824, 0.5088, 0.4808], ["Ga", 0.4899, 0.4308, 0.3339], ["O", 0.7757, 0.5964, 0.7924], ["O", 0.1573, 0.6295, 0.3859], ["O", 0.0242, 0.2497, 0.0532], ["Zr", 0.238, 0.2057, 0.726], ["O", 0.4406, 0.6096, 0.9181], ["Ga", 0.1411, 0.2739, 0.4403], ["O", 0.9182, 0.8038, 0.4729], ["O", 0.8934, 0.411, 0.23], ["Ga", 0.903, 0.2221, 0.6565], ["O", 0.2235, 0.1311, 0.4101], ["O", 0.594, 0.9042, 0.7275], ["O", 0.6938, 0.1266, 0.758], ["Zr", 0.7278, 0.4912, 0.1632], ["Ga", 0.2562, 0.7216, 0.5037], ["Ga", 0.1646, 0.5328, 0.9678], ["Ga", 0.0383, 0.7624, 0.3624], ["O", 0.7956, 0.82, 0.6955], ["O", 0.8648, 0.0662, 0.9801], ["O", 0.0102, 0.4808, 0.939], ["Zr", 0.7381, 0.9913, 0.6384], ["O", 0.1387, 0.8162, 0.2335], ["Ga", 0.5389, 0.9957, 0.1698], ["Zr", 0.4774, 0.4204, 0.9444], ["O", 0.2684, 0.5727, 0.6092], ["O", 0.549, 0.6538, 0.7013], ["O", 0.0463, 0.4177, 0.4536], ["O", 0.3875, 0.8281, 0.8388], ["O", 0.6014, 0.4945, 0.0438], ["O", 0.3754, 0.3123, 0.3331], ["O", 0.3838, 0.5179, 0.2269], ["O", 0.7455, 0.9621, 0.4483], ["Ga", 0.0262, 0.3152, 0.8902], ["Ga", 0.7393, 0.7431, 0.0937], ["O", 0.8851, 0.2535, 0.8265], ["O", 0.8027, 0.8619, 0.1895], ["O", 0.1595, 0.5448, 0.1464], ["O", 0.2147, 0.0583, 0.1214], ["O", 0.3537, 0.9739, 0.3069], ["Zr", 0.0904, 0.4676, 0.6285], ["O", 0.2436, 0.3342, 0.5697], ["Ga", 0.4719, 0.7716, 0.9778], ["Zr", 0.1536, 0.9959, 0.2899], ["O", 0.5321, 0.1321, 0.2729], ["O", 0.8259, 0.6053, 0.0545], ["Zr", 0.7477, 0.7804, 0.3686], ["O", 0.6575, 0.0804, 0.088], ["O", 0.0694, 0.1962, 0.5994], ["O", 0.4247, 0.409, 0.7486], ["O", 0.6661, 0.397, 0.6554], ["Zr", 0.4112, 0.1383, 0.4066], ["O", 0.368, 0.7327, 0.3778], ["O", 0.4713, 0.2577, 0.5446], ["Ga", 0.8427, 0.0919, 0.4093], ["O", 0.9596, 0.7535, 0.9144], ["Zr", 0.367, 0.6582, 0.7552], ["O", 0.1327, 0.1653, 0.8668], ["O", 0.6839, 0.6559, 0.236], ["O", 0.4562, 0.2999, 0.0942], ["O", 0.1446, 0.3301, 0.27], ["O", 0.5956, 0.7688, 0.4695], ["Ga", 0.4688, 0.867, 0.3939], ["Ga", 0.7517, 0.1938, 0.9156], ["Zr", 0.0352, 0.5028, 0.2903], ["Ga", 0.8981, 0.2627, 0.1574], ["O", 0.3362, 0.7644, 0.0869], ["Ga", 0.5907, 0.6202, 0.5431], ["O", 0.5827, 0.8724, 0.2709], ["O", 0.2005, 0.6509, 0.8585], ["O", 0.4544, 0.947, 0.0345], ["O", 0.4702, 0.994, 0.521], ["O", 0.6001, 0.2906, 0.8891], ["Zr", 0.4177, 0.955, 0.6996], ["Ga", 0.7925, 0.4982, 0.6519], ["O", 0.0059, 0.0474, 0.4107], ["Ga", 0.2922, 0.9288, 0.0465], ["O", 0.7551, 0.2945, 0.0684], ["O", 0.0735, 0.8394, 0.6924]]}, "run_times": ["r²SCAN and HSE06 on the channel's crystal in our DFT code (4 atoms): 11 s on 16 vCPUs (Intel Xeon).", "melt, quench and vibrations of the glass with PET-MAD, 6 runs (108 atoms): 845 to 2,530 s each on 4 vCPUs (AMD EPYC, Intel Xeon).", "r²SCAN relaxation of the glass in our DFT code, 6 runs (108 atoms): 100 to 278 s each on 16 vCPUs (AMD EPYC, Intel Xeon).", "levels of the glass in our DFT code, once with HSE06 and twice with dielectric-dependent PBE0, 6 runs (108 atoms): 224 to 487 s each on 16 vCPUs (AMD EPYC, Intel Xeon).", "melt and quench of the insulator on the channel with PET-MAD, 10 runs (293 atoms): 743 to 3,236 s each on 16 vCPUs (AMD EPYC, Intel Xeon).", "r²SCAN relaxation of the stack in our DFT code, 10 runs (383 atoms): 371 to 941 s each on 16 vCPUs (AMD EPYC, Intel Xeon)."]}